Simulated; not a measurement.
{"formula": "LaFe3Si2", "space_group": "P6_3/mmc", "property": "magnetic moments under pressure", "method": {"name": "r²SCAN, from cells of slightly less and more volume with the shape and atoms relaxed, at 0 K", "program": "dft", "known_error": "In our tests of r²SCAN on three strongly magnetic metals, the net moment's fall with pressure was within 12% of the measured one in two of them, but three times too small in YFe₂, and in 29 crystals whose d ln m/d ln V was 1 or more, another meta-GGA found no magnetic order in half, and typically differed by a factor of two in the rest."}, "notes": ["The remaining notes are on the crystal's structure and ground state.", "r²SCAN can give a metal moments that are too large, or that the real one lacks, and can choose the wrong order."], "values": {"log_moment_slope_with_log_volume": 1.09, "hydrostatic_bulk_modulus_GPa": 110}, "structure": {"cell": {"a": 3.994, "c": 14.191}, "sites": [["La", "2b", 0, 0, 0.25], ["Fe", "2a", 0, 0, 0], ["Fe", "4f", "1/3", "2/3", 0.0659], ["Si", "4f", "1/3", "2/3", 0.5998]], "relaxed_in": "r²SCAN", "starting_structure": "a calculated one from the Alexandria database"}, "ground_state": {"method": "r²SCAN", "program": "dft", "energy_above_hull_meV_per_atom": 0, "magnetic_order": "ferromagnetic"}, "notes_on_the_results": {"notes": ["With 2% less and more volume (steps of 0.02 in ln V), and the shape and atoms relaxed, in the same magnetic order, the pressure changes by +2.32 and −2.09 GPa, which is a bulk modulus of 110 GPa. Each 1% of volume changes a by 0.27% and c by 0.46%.", "The integral of the spin density's size, which is 1.28 μB per atom, changes by −2.10% when squeezed and by +2.27% when stretched, so d ln m/d ln V is 1.09. The net moment changes by −0.115 and +0.132 μB per formula unit."]}, "run_times": {"this_property": ["r²SCAN relaxation in a fixed cell, 5 runs (12 atoms, 588 k-points, spin-polarised): from 20 s (1 step) to 42 s (4 steps) on 16 vCPUs (AMD EPYC), summing to 2.6 min."]}}